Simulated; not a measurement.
{"formula": "Hg3Te2S", "space_group": "Cmc2_1", "property": "plasma frequency and Fermi velocity", "method": {"name": "r²SCAN+rVV10", "program": "The DFT code and BoltzTraP2 26.3.1", "known_error": "In our tests on 28 metals, its plasma frequencies missed the measured ones by 13% in the median and were mostly too high, most of all in the magnets Fe and FeSn, at 1.7 and 2.6 times the measured."}, "caution": "Some of these results are doubtful; see the notes after them.", "values": {"plasma_frequency_eV": null, "rms_fermi_velocity_1e5_m_per_s": null, "resistivity_times_mean_free_path_1e-16_ohm_m2": null}, "structure": {"cell": {"a": 13.4, "b": 7.676, "c": 7.326}, "sites": [["Hg", "4a", 0, 0.1489, 0], ["Hg", "8b", 0.1555, 0.3214, 0.455], ["Te", "8b", 0.1626, 0.328, 0.8419], ["S", "4a", 0, 0.1563, 0.3481]], "relaxed_in": "r²SCAN+rVV10", "starting_structure": "a calculated one from the Alexandria database"}, "ground_state": {"method": "r²SCAN+rVV10", "program": "dft", "energy_above_hull_meV_per_atom": 28, "magnetic_order": "none"}, "notes_on_the_results": {"notes": ["BoltzTraP2 interpolated the bands from 12944 irreducible k-points. The sums over the Fermi surface are at 300 K, without spin–orbit coupling. The plasma frequency is Drude's, unscreened. All electrons are taken to have one mean free path λ, which isn't calculated. Correlations that make electrons heavier are left out. The figures below failed a check, so they are only a guide, and aren't given as values.", "The plasma frequency is 0.22 eV along b, 0.20 along a and 0.18 along c, with a root mean square of 0.20. The root-mean-square velocity is 4.24 × 10⁵ m/s.", "The resistivity times λ is 5600 × 10⁻¹⁶ Ω m² along b, 7400 along a and 9700 along c, with a harmonic mean of 7200. A product of over 999 isn't given as a value, since it is only rough, and the k-mesh's noise can make it far too low.", "With under 0.02 states per eV and atom at the Fermi level the sums are unsure, since the k-meshes may miss or misjudge such small pockets of carriers. The valence and conduction bands overlap by next to nothing, if at all, so the number of carriers depends strongly on the temperature.", "These figures aren't quite converged: between the two densest k-meshes that were used, the lowest, the middle and the highest plasma frequency differ by 0.01, 0.01 and 0.01 eV, and their root mean square by 3%.", "A plasma frequency under 0.2 eV may be mostly the k-mesh's noise.", "The remaining notes are on the crystal's structure and ground state.", "The ground state's bands, in r²SCAN+rVV10, touch or overlap only slightly, and that functional can close a real gap."]}, "run_times": {"this_property": ["r²SCAN+rVV10 single point with band energies, 21 runs (12 atoms, 120 k-points): from 17 s (bands at 42 k-points) to 3.6 min (bands at 1,849 k-points) on 16 vCPUs (AMD EPYC), summing to 38 min.", "BoltzTraP2, band interpolation and Boltzmann transport, 5 runs (12 atoms, 4 bands): from 2 s (42 irreducible k-points) to 13 s (1,744 irreducible k-points) on 4 vCPUs (Intel Xeon), summing to 22 s.", "BoltzTraP2, band interpolation and Boltzmann transport, 2 runs (12 atoms, 4 bands): 82 s (4,741 irreducible k-points) and 8.5 min (12,944 irreducible k-points) on 32 vCPUs (AMD EPYC).", "Together these used 15 vCPU-hours."]}}